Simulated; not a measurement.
{"formula": "Co3O5F", "space_group": "P2/m", "property": "band gap", "method": {"name": "HSE06, without phonons or spin–orbit coupling", "program": "dft", "known_error": "In our tests on 44 magnetic insulators of 3d metals, HSE06 missed the measured gap, mostly an edge of absorption, by 0.7 eV on average, and was usually too wide."}, "notes": ["The least direct gap is taken within one spin.", "HSE06's band edges were sought on its k-mesh, at points where the ground state's bands lie at or near their edges, and where its own levels pointed to a narrower gap. So a place that symmetry doesn't fix is usually taken from those bands, and is only rough.", "HSE06 can hold up moments and open a false gap in a compound that is really a metal, as many with one d electron or a mixed valence are.", "Coordinates of k are in the reciprocal axes of the conventional cell.", "The remaining notes are on the crystal's structure and ground state.", "r²SCAN+U can choose the wrong magnetic order, or give one to a crystal that really has none."], "caution": "The crystal's structure or ground state is in some doubt; see the notes after the results.", "structure": {"cell": {"a": 4.396, "b": 2.843, "c": 12.607, "beta": 91.27}, "sites": [["Co", "1a", 0, 0, 0], ["Co", "1h", 0.5, 0.5, 0.5], ["Co", "2m", 0.0197, 0, 0.6608], ["Co", "2n", 0.4824, 0.5, 0.8394], ["O", "2m", 0.3262, 0, 0.4264], ["O", "2m", 0.3317, 0, 0.7601], ["O", "2m", 0.3373, 0, 0.0887], ["O", "2n", 0.1582, 0.5, 0.9257], ["O", "2n", 0.1796, 0.5, 0.5894], ["F", "2n", 0.1683, 0.5, 0.2596]], "relaxed_in": "r²SCAN+U (U = 2.3 eV on Co)", "starting_structure": "a calculated one from the Materials Project"}, "values": {"band_gap_eV": 0.4, "gap_type": "indirect", "valence_top_at": "zone-boundary point k = (0.5, 0, −0.5)", "conduction_bottom_at": "near k = (0, 0.18, 0)", "least_direct_gap_eV": 0.58, "least_direct_gap_at": "near k = (0, 0.25, 0)", "sizes_of_the_largest_moments_within_atomic_spheres_μB": {"Co": 0.81, "O": 0.45}}, "ground_state": {"method": "r²SCAN+U", "program": "dft", "energy_above_hull_meV_per_atom": 171, "band_gap_eV": 0.0, "magnetic_order": "ferromagnetic"}, "notes_on_the_results": {"notes": ["Both edges belong to the minority spin.", "The remaining notes are on the crystal's structure and ground state.", "The crystal comes out as a metal with its U, which suits insulators: a U favours moments, and an order of charges or orbitals that would open a gap can be missed."]}, "run_times": {"this_property": ["HSE06 single point with band energies, 5 runs (18 atoms, 100 k-points, spin-polarised): from 1.9 min (bands at 1 k-point) to 3.0 min (bands at 7 k-points) on 16 vCPUs, summing to 11 min.", "PBEsol+U single point, 6 runs (18 atoms, 18 k-points, spin-polarised): 8 to 15 s each on 4 vCPUs (AMD EPYC), summing to 64 s.", "PBEsol+U search for the lowest filling of the orbitals (18 atoms, 18 k-points, spin-polarised, light settings): 4.4 min on 4 vCPUs (AMD EPYC).", "Together these used 3.4 vCPU-hours."]}}